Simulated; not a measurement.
{"property": "core-level binding energies and their shifts (XPS)", "surface": "Si₀.₅Ge₀.₅(100)-(2×1), with one H on each dimer atom", "species": "Al(NMe2)3 (tris(dimethylamido)aluminium), after a reaction on the surface. 1 of its N is bonded to 1 Si of the surface; its Al is bonded to 1 Ge of the surface. It has gone into one of the slab's bonds. Within the slab 1 Ge–Si bond opened.", "structure_from": "r²SCAN+rVV10 in our DFT code relaxed it, after a search with a learned potential. That search was for the whole adsorbate and met this product on the way, so other products may lie lower, and the barrier to it wasn't calculated. In that functional it lies at -0.98 eV from the clean slab and the free adsorbate.", "series": ["Core levels of the products of the adsorption of compounds of Al on Si₀.₅Ge₀.₅(100)-(2×1), with one H on each dimer atom, changing the ligands"], "slab": "The slab was cut from the bulk crystal, with 7 atomic layers and an H-capped back. The lowest 2 layers and their H are held. Here its cell has 28 Si, 28 Ge, 42 H, Al, 6 C and 3 N in all, on 1.22 nm², which makes 0.82 of the added species per nm². The alloy is one random arrangement, with each layer half Ge and every dimer Si–Ge, whereas Ge gathers at a real face.", "definition": "A binding energy is the energy that takes one electron out of that atom's core shell, with the other electrons relaxed and the nuclei held, as in the main line of an X-ray photoelectron spectrum (XPS). It counts from the clean face's vacuum level, with the substrate's own lines held where they are on the clean face, as spectra are aligned in practice. A measured spectrum counts from the sample's Fermi level, and so lies several eV lower, so it's the distances between the lines here, the substrate's included, that compare with one. A shift is this line less the other, so that a positive one is a higher binding energy. Its initial-state part is the change in the depth of the shell's Kohn–Sham level without a hole, and its final-state part is the rest, which is negative where the hole is better screened. Satellites, multiplets and vibrations are left out.", "method": "Plane-wave PAW DFT in VASP 6.6.1, in r²SCAN, HSE06 and PBEsol, all on that one structure, with a cutoff of 450 eV, real-space projectors, Gaussian smearing of 0.05 eV, a shifted 2×2 mesh, and the Coulomb kernel cut off across the vacuum. The PAW files are Si_GW, Ge_d, H, Al_GW, C and N_GW. Each energy is the difference of two self-consistent total energies, with and without the hole (ΔSCF). The hole is spherical and has no spin, and the rest of the core is frozen. The runs have no spin. The electron leaves the slab. Our own classical correction turns the thin slab, with a hole in every cell, into a thick solid with one hole. It treats the hole as a charge in a layered dielectric (after Komsa and Pasquarello, Phys. Rev. Lett. 110, 095505, 2013), whose permittivity is the slab's own answer to a field in r²SCAN. With a hole the bands' fillings are held, with few or no empty bands, so VASP's warnings of too few bands and of their order are expected. The energy is minimised until a step gains under 3 meV, or for at most 16 steps (twice, if those still gain over 30), in PBEsol from the ground state's orbitals, and then in each other functional from the last one's. That aims at the state which grows out of the ground state, though where the hole pulls an empty level down, electrons can drift into it. Ge's 3d shell is in the valence, so a hole in its 3p shell stands in for one in 3d. HSE06 took one point of that mesh, plus r²SCAN's change from there to the whole mesh. Charges are Bader's, from critic2, and count the hole's own. They're only a rough guide to a shift, since a hole makes its atom's basin swell, and the border between two atoms of one element moves easily. So a species' gain of Bader electrons overstates what the hole draws from the slab, most of all where its atom is bonded to the surface. A bond here is a distance within about 0.4 Å of the sum of two covalent radii. For H that is 0.3 Å, so a line's fragment may be named without an H that bridges to the surface.", "scale": "The calculation gives only differences, so each functional is made to match one measured line of each element, which no shift depends on: Al 2p3/2 at 72.7 eV from the Fermi level in aluminium (as given by Preobrajenski et al., 2021), with HSE06 made to match r²SCAN on AlCl3 gas instead; N 1s at 405.52 eV in NH3 gas (as given by Jana and Herbert, 2023); C 1s at 290.84 eV in CH4 gas (as given by Wang and Chong, 2025); Si 2p3/2 at 107.1 eV in SiH4 gas (our estimate from the 107.3 eV that Ozaki et al., 2016 give for Si 2p, which we take for the doublet's centre); Ge 3d5/2 at 36.85 eV in GeH4 gas (our estimate from the unresolved doublet's 36.9 eV in Perry and Jolly, 1973, on a later calibration). ", "known_errors": "Our lab check was on bare and ended faces of Si, Ge, diamond and SiC, small organic molecules on Si and Ge, and bare III–V faces. r²SCAN missed 31 measured shifts between two lines of one element in one sample by 0.12 eV on average, or 25% of their mean size (HSE06 by 0.12 eV and PBEsol by 0.14 eV), and by 0.6 at most, and had the right sign in 24 of the 25 of 0.2 eV or more. It missed 6 distances between lines of unlike elements by 0.17 eV on average, or 0.06% (HSE06 by 0.16 eV and PBEsol by 0.24 eV), and by 0.3 at most. In a change of those from one species or surface to another it missed by 0.23 eV, or 25% of the changes' mean size. That met our own marks. It had no case like this one, with such a species on this sort of substrate, so these values' errors may be larger. The scale of Al is set in a metallic crystal, and carries over to other materials less well. On such scales r²SCAN's binding energies of gases were off from measurements by -0.1 to +0.1 eV for Sn, -1.2 to -0.3 eV for Ti, -1.1 to -0.3 eV for Cr, +0.3 to +0.4 eV for Fe and +0.2 to +0.9 eV for Co (at most 0.3%), and no other element was tested. A distance between such a line and another element's has that error too, and shifts between like compounds should be surer. On the molecules by which we chose the PAW files, r²SCAN's shifts differed on average from those of all-electron PySCF, whose whole core relaxes, by 0.15 eV for Al (6%; 6 molecules; 0.09 eV in the final-state part alone), 0.04 eV for N (1%; 8 molecules; 0.02 eV in the final-state part alone), 0.05 eV for C (1%; 10 molecules; 0.03 eV in the final-state part alone), 0.18 eV for Si (7%; 6 molecules; 0.11 eV in the final-state part alone) and 0.04 eV for Ge (1%; 5 molecules; 0.10 eV in the final-state part alone). In tests on a few insulators and semiconductors, a line moved by 0.03 eV on average and 0.16 at most with the holes twice as far apart, at the same coverage (21 holes, in PBEsol); by 0.03 eV on average and 0.10 at most with a thicker slab (9 holes, in PBEsol); by 0.01 eV on average and 0.08 at most with a finer k-mesh (15 holes, in PBEsol); by 0.03 eV on average and 0.13 at most with a cutoff of 600 eV and exact projectors (9 holes, in r²SCAN). Between our thin slabs of one compound, the distance of the substrate's own lines from each other varies by up to about 0.4 eV (0.7 in SrTiO₃). No shift of a surface species from a free molecule was checked against measurements, and such a one also has the error of the face's vacuum level. The lines are for this coverage, and include the field of the species in the other cells. In three PBEsol tests outside metals, a quarter of the coverage moved a line by 0.14 to 0.37 eV, or 14 to 27% of the species' change to the vacuum level. A line also depends on its structure: bonds 0.02 Å shorter moved one molecule's Hf 4f by 0.22 eV.", "substrate": {"about": "Its own lines are of a hole on one atom near the clean slab's middle, which is only 4 Å under its outermost atoms, moved by their initial-state shifts to the mean of that element's atoms there.", "binding_energy_eV": {"Si 2p3/2": {"r²SCAN": 103.95, "HSE06": 104.0, "PBEsol": 104.08}, "Ge 3d5/2": {"r²SCAN": 33.63, "HSE06": 33.68, "PBEsol": 33.69}}, "standard_deviation_of_those_atoms'_levels_in_r²SCAN_eV": {"Si": 0.18, "Ge": 0.12}, "electronic_permittivity_in_the_slab's_middle_in_r²SCAN": 12.4, "change_of_the_vacuum_level_from_the_clean_face's_in_r²SCAN_eV": -0.35}, "lines": [{"line": "Al 2p3/2", "atom": "Al1", "which_is": "Al in C6H18AlN3, bonded to 3 N, and to Ge of the surface", "atoms_like_it_with_itself": 1, "bond_lengths_ang": {"N": [1.81, 1.83, 2.05], "surface Ge": [2.54]}, "height_over_the_clean_face's_outermost_heavy_atom_ang": 2.3, "binding_energy_eV": {"r²SCAN": 77.67, "HSE06": 77.59, "PBEsol": 77.55}, "shifts": [{"from": "free Al(NMe2)3's Al bonded to 3 N", "eV": {"r²SCAN": -1.0, "HSE06": -1.09, "PBEsol": -1.01}, "initial-state_part_in_r²SCAN_eV": 0.9, "final-state_part_in_r²SCAN_eV": -1.9}], "in_r²SCAN": {"bader_charge_without_and_with_the_hole_e": [2.31, 2.07], "species'_gain_of_bader_electrons_with_the_hole": 0.81, "correction_for_the_hole's_images_already_included_eV": 2.87}}, {"line": "N 1s", "atom": "N2", "which_is": "N in C6H18AlN3, bonded to 2 C and Al, and to Si of the surface", "atoms_like_it_with_itself": 1, "bond_lengths_ang": {"C": [1.49, 1.49], "Al": [2.05], "surface Si": [1.85]}, "height_over_the_clean_face's_outermost_heavy_atom_ang": 1.8, "binding_energy_eV": {"r²SCAN": 404.42, "HSE06": 404.47, "PBEsol": 404.47}, "shifts": [{"from": "free Al(NMe2)3's N bonded to 2 C and Al", "eV": {"r²SCAN": 0.99, "HSE06": 1.02, "PBEsol": 0.88}, "initial-state_part_in_r²SCAN_eV": 2.84, "final-state_part_in_r²SCAN_eV": -1.85}], "in_r²SCAN": {"bader_charge_without_and_with_the_hole_e": [-1.59, -1.38], "species'_gain_of_bader_electrons_with_the_hole": 0.24, "correction_for_the_hole's_images_already_included_eV": 2.78}}, {"line": "C 1s", "atom": "C3", "which_is": "C in C6H18AlN3, bonded to 3 H and N", "atoms_like_it_with_itself": 4, "bond_lengths_ang": {"H": [1.09, 1.1, 1.1], "N": [1.46]}, "height_over_the_clean_face's_outermost_heavy_atom_ang": 3.2, "binding_energy_eV": {"r²SCAN": 289.75, "HSE06": 289.72, "PBEsol": 289.72}, "shifts": [{"from": "free Al(NMe2)3's C bonded to 3 H and N", "eV": {"r²SCAN": -1.3, "HSE06": -1.34, "PBEsol": -1.31}, "initial-state_part_in_r²SCAN_eV": 0.21, "final-state_part_in_r²SCAN_eV": -1.51}], "in_r²SCAN": {"bader_charge_without_and_with_the_hole_e": [0.29, -0.77], "species'_gain_of_bader_electrons_with_the_hole": 0.14, "range_of_the_like_atoms'_initial-state_shifts_from_this_one_eV": [-0.02, 0.08], "correction_for_the_hole's_images_already_included_eV": 3.03}}, {"line": "C 1s", "atom": "C4", "which_is": "C in C6H18AlN3, bonded to 3 H and N", "atoms_like_it_with_itself": 2, "bond_lengths_ang": {"H": [1.09, 1.09, 1.1], "N": [1.49]}, "height_over_the_clean_face's_outermost_heavy_atom_ang": 2.4, "binding_energy_eV": {"r²SCAN": 290.62, "HSE06": 290.62, "PBEsol": 290.52}, "shifts": [{"from": "free Al(NMe2)3's C bonded to 3 H and N", "eV": {"r²SCAN": -0.43, "HSE06": -0.44, "PBEsol": -0.51}, "initial-state_part_in_r²SCAN_eV": 1.3, "final-state_part_in_r²SCAN_eV": -1.73}], "in_r²SCAN": {"bader_charge_without_and_with_the_hole_e": [0.24, -0.82], "species'_gain_of_bader_electrons_with_the_hole": 0.17, "range_of_the_like_atoms'_initial-state_shifts_from_this_one_eV": [0.0, 0.15], "correction_for_the_hole's_images_already_included_eV": 2.85}}, {"line": "N 1s", "atom": "N5", "which_is": "N in C6H18AlN3, bonded to 2 C and Al", "atoms_like_it_with_itself": 2, "bond_lengths_ang": {"C": [1.44, 1.44], "Al": [1.81]}, "height_over_the_clean_face's_outermost_heavy_atom_ang": 3.6, "binding_energy_eV": {"r²SCAN": 402.07, "HSE06": 402.06, "PBEsol": 402.23}, "shifts": [{"from": "free Al(NMe2)3's N bonded to 2 C and Al", "eV": {"r²SCAN": -1.36, "HSE06": -1.38, "PBEsol": -1.36}, "initial-state_part_in_r²SCAN_eV": -0.05, "final-state_part_in_r²SCAN_eV": -1.31}], "in_r²SCAN": {"bader_charge_without_and_with_the_hole_e": [-1.5, -1.3], "species'_gain_of_bader_electrons_with_the_hole": 0.2, "range_of_the_like_atoms'_initial-state_shifts_from_this_one_eV": [0.0, 0.29], "correction_for_the_hole's_images_already_included_eV": 3.14}}, {"line": "Si 2p3/2", "atom": "Si6", "which_is": "surface Si bonded to H, Si and Ge, and to N of the species", "atoms_like_it_with_itself": 1, "bond_lengths_ang": {"H": [1.5], "Si": [2.37], "Ge": [2.39], "species N": [1.85]}, "height_over_the_clean_face's_outermost_heavy_atom_ang": 0.0, "binding_energy_eV": {"r²SCAN": 105.01, "HSE06": 105.1, "PBEsol": 104.98}, "shifts": [{"from": "the substrate's own line", "eV": {"r²SCAN": 1.06, "HSE06": 1.1, "PBEsol": 0.9}, "initial-state_part_in_r²SCAN_eV": 0.62, "final-state_part_in_r²SCAN_eV": 0.44}], "in_r²SCAN": {"bader_charge_without_and_with_the_hole_e": [1.25, 0.45], "correction_for_the_hole's_images_already_included_eV": 2.55}}, {"line": "Ge 3d5/2", "atom": "Ge7", "which_is": "surface Ge bonded to H and 2 Ge, and to Al of the species", "atoms_like_it_with_itself": 1, "bond_lengths_ang": {"H": [1.55], "Ge": [2.45, 2.45], "species Al": [2.54]}, "height_over_the_clean_face's_outermost_heavy_atom_ang": 0.3, "binding_energy_eV": {"r²SCAN": 33.42, "HSE06": 33.48, "PBEsol": 33.48}, "shifts": [{"from": "the substrate's own line", "eV": {"r²SCAN": -0.21, "HSE06": -0.2, "PBEsol": -0.21}, "initial-state_part_in_r²SCAN_eV": -0.44, "final-state_part_in_r²SCAN_eV": 0.23}], "in_r²SCAN": {"bader_charge_without_and_with_the_hole_e": [-0.17, -0.29], "correction_for_the_hole's_images_already_included_eV": 2.55}}], "agreement_of_the_functionals": {"shifts_whose_sign_they_agree_on": 7, "shifts_whose_sign_they_disagree_on": 0, "their_mean_span": "0.08 eV, or 9% of the shifts' mean size"}, "clean_face's_top_atoms'_binding_energies_in_r²SCAN_eV": ["Ge bonded to H, 2 Ge and Si, 0.0 Å deep: 33.85", "Si bonded to H and 3 Ge, 0.0 Å deep: 104.17", "Ge bonded to H, 2 Si and Ge, 0.0 Å deep: 33.84", "Ge bonded to H and 3 Si, 0.0 Å deep: 33.86", "Si bonded to H, Si and 2 Ge, 0.1 Å deep: 104.14", "Si bonded to H, 2 Si and Ge, 0.1 Å deep: 104.13", "Ge bonded to Si and 3 Ge, 1.2 Å deep: 33.63", "Si bonded to Si and 3 Ge, 1.3 Å deep: 103.95"], "structure": {"about": "In Å, with z along the outward normal. The atoms with lines are numbered, and the rest of the species and the slab's nearest atoms follow.", "cell_ang": [[11.067, 0.0, 0.0], [0.0, 11.067, 0.0], [0.0, 0.0, 25.0]], "atoms": ["Al1 0.00 0.00 0.00", "N2 -1.15 1.62 -0.50", "C3 0.00 -2.53 0.89", "C4 -0.49 2.81 0.12", "N5 1.05 0.56 1.35", "Si6 -1.47 2.04 -2.28", "Ge7 1.38 -0.74 -1.99", "C 2.24 1.35 1.23", "C 0.72 0.31 2.74", "H 3.11 0.89 1.73", "H 2.51 1.48 0.18", "H 2.13 2.36 1.67", "H -0.18 -0.31 2.81", "H 0.52 1.25 3.29", "H 1.53 -0.20 3.27", "C -2.48 1.48 0.16", "H -1.04 3.72 -0.14", "H 0.54 2.89 -0.24", "H -0.46 2.68 1.20", "H -3.06 0.70 -0.33", "H -2.33 1.22 1.21", "H -3.03 2.42 0.10", "C -2.18 -1.71 1.21", "N -0.94 -1.48 0.51", "H -2.93 -0.95 1.00", "H -2.04 -1.75 2.30", "H -2.62 -2.68 0.92", "H 0.95 -2.43 0.37", "H -0.40 -3.53 0.65", "H 0.21 -2.52 1.98", "H -2.49 3.12 -2.06", "H 2.44 -1.73 -1.44", "H -1.58 -3.77 -0.97", "H 4.19 2.04 -0.97", "H 1.70 4.58 -0.91", "H -4.10 -1.20 -0.91", "Si 0.17 3.20 -3.55", "Ge -2.65 0.37 -3.51", "Ge 0.08 -2.24 -3.44", "Ge 2.81 0.52 -3.54", "Ge 2.05 4.13 -2.34", "H -4.16 4.87 -0.91", "Si 3.76 2.38 -2.36", "Ge -3.59 -1.54 -2.32", "Si -1.82 -3.23 -2.34"]}, "run_times": ["the ground state of a slab in VASP, in PBEsol and then r²SCAN, with its answer to a field (108 atoms): 978 s on 16 vCPUs (Intel Xeon).", "the ground state of a slab in VASP, in PBEsol and then r²SCAN and then HSE06 (108 atoms): 1,468 s on 16 vCPUs (AMD EPYC).", "a core hole of a slab in VASP, in PBEsol and then r²SCAN, 7 runs (108 atoms): 416 to 731 s each on 16 vCPUs (AMD EPYC, Intel Xeon).", "a core hole of a slab in VASP, in PBEsol and then r²SCAN and then HSE06, 7 runs (108 atoms): 900 to 1,116 s each on 16 vCPUs (AMD EPYC, Intel Xeon)."]}